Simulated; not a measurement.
{"formula": "TiIrZnAl", "space_group": "F-43m", "property": "phonon spectrum", "method": {"name": "harmonic phonons by finite displacements in r²SCAN", "program": "The DFT code for the forces and phonopy 4.13 for the interpolation, with our own scripts for the force constants and sums", "known_error": "In our tests of r²SCAN on insulators without moments, the highest optical frequency at Γ, without any longitudinal shift, was typically 1.3% from the measured one (91 crystals) and the entropy at 298 K 1.2% (62), with nine in ten within about 6 and 4%, but one soft polar mode was 30% too low."}, "notes": ["The force constants are from frozen waves at 8 distinct wavevectors, on a superlattice that is at least 17 Å across.", "The LO–TO splitting is from Born charges and ε∞ found by perturbation theory with r²SCAN.", "The optical frequencies at Γ are without the shift of the longitudinal modes.", "The sums over the modes are given whether or not the crystal survives to each temperature, and leave out anharmonicity and thermal expansion.", "An instability between the calculated wavevectors could be missed, as could a weak one to a uniform strain.", "The Debye temperature is that of a Debye spectrum with the same mean frequency, and can lie far from the usual one, which rests on the sound waves.", "The dispersion's lines are in the reciprocal axes of the conventional cell, and run from Γ up to the wave that doubles the primitive cell. A point with * is interpolated, which is least sure for the lowest branches, and can make a real mode imaginary. At ζ = 0 the longitudinal modes have their shift for that direction.", "The values leave out spin–orbit coupling.", "The remaining notes are on the crystal's structure and ground state.", "In an intermetallic compound, boride, carbide or silicide of a transition metal, the gap in r²SCAN can be too wide as well as too narrow."], "values": {"has_imaginary_modes": false, "highest_frequency_cm-1": 366, "optical_frequencies_at_gamma_cm-1": [123, 123, 123, 265, 265, 265, 297, 297, 297], "highest_longitudinal_frequency_at_gamma_cm-1": 303, "frequencies_at_zone_boundary_cm-1": {"X": [67, 67, 124, 124, 137, 163, 247, 256, 256, 336, 336, 357], "L": [86, 86, 100, 100, 123, 136, 279, 279, 289, 310, 310, 330]}, "dispersion_cm-1": {"(ζ, 0, 0)": {"ζ = 0": [0, 0, 0, 123, 123, 172, 265, 265, 270, 297, 297, 303], "ζ = 1/4*": [46, 46, 60, 116, 116, 172, 264, 264, 275, 304, 305, 305], "ζ = 1/2": [82, 82, 103, 103, 104, 171, 261, 261, 269, 320, 320, 323], "ζ = 3/4*": [76, 76, 115, 115, 129, 166, 254, 258, 258, 332, 332, 347], "ζ = 1": [67, 67, 124, 124, 137, 163, 247, 256, 256, 336, 336, 357]}, "(ζ, ζ, 0)": {"ζ = 0": [0, 0, 0, 123, 123, 172, 265, 265, 270, 297, 297, 303], "ζ = 1/4*": [22, 64, 95, 110, 122, 155, 263, 274, 287, 298, 307, 311], "ζ = 1/2": [48, 89, 111, 121, 126, 133, 258, 274, 296, 312, 313, 339], "ζ = 3/4*": [62, 99, 115, 118, 124, 147, 249, 262, 274, 323, 329, 360], "ζ = 1": [67, 67, 124, 124, 137, 163, 247, 256, 256, 336, 336, 357]}, "(ζ, ζ, ζ)": {"ζ = 0": [0, 0, 0, 123, 123, 172, 265, 265, 270, 297, 297, 303], "ζ = 1/8*": [26, 26, 67, 120, 120, 163, 268, 268, 277, 299, 299, 306], "ζ = 1/4": [52, 52, 111, 115, 115, 145, 273, 273, 290, 304, 304, 312], "ζ = 3/8*": [75, 75, 107, 107, 122, 138, 277, 277, 292, 308, 308, 324], "ζ = 1/2": [86, 86, 100, 100, 123, 136, 279, 279, 289, 310, 310, 330]}}, "density_of_states": {"bin_width_cm-1": 20, "percent_of_modes": [0, 1, 2, 7, 9, 15, 11, 5, 1, 0, 0, 0, 7, 13, 6, 11, 9, 4, 1]}, "mean_frequency_cm-1": 202, "mean_frequency_by_element_cm-1": {"Ti": 267, "Ir": 109, "Zn": 140, "Al": 292}, "debye_temperature_of_the_mean_frequency_K": 388, "widest_gap_cm-1": 72, "branch_groups": [{"branches": 6, "range_cm-1": [0, 172], "kinetic_energy_percent": {"Ir": 48, "Zn": 43}}, {"branches": 6, "range_cm-1": [244, 366], "kinetic_energy_percent": {"Al": 47, "Ti": 44}}], "zero_point_energy_meV_per_atom": 37.6, "vibrational_free_energy_meV_per_atom": {"50 K": 37, "100 K": 34, "200 K": 17, "298 K": -10, "600 K": -134, "1000 K": -357}, "vibrational_entropy_J_per_K_mol_atoms": {"50 K": 3.1, "100 K": 9.9, "200 K": 21.8, "298 K": 30.5, "600 K": 47.1, "1000 K": 59.6}, "isochoric_heat_capacity_J_per_K_mol_atoms": {"50 K": 6.3, "100 K": 13.5, "200 K": 20.5, "298 K": 22.7, "600 K": 24.4, "1000 K": 24.7}, "isochoric_specific_heat_at_298_K_J_per_g_K": 0.273, "mean_on_site_force_constant_N_per_m": {"Ti": 214, "Ir": 156, "Zn": 96, "Al": 141}, "rms_displacement_along_one_axis_at_298_K_Å": {"Ti": 0.071, "Ir": 0.073, "Zn": 0.101, "Al": 0.08}, "rms_displacement_along_one_axis_at_0_K_Å": {"Ti": 0.04, "Ir": 0.03, "Zn": 0.047, "Al": 0.049}}, "structure": {"cell": {"a": 6.117}, "sites": [["Ti", "4a", 0, 0, 0], ["Ir", "4c", 0.25, 0.25, 0.25], ["Zn", "4d", 0.75, 0.75, 0.75], ["Al", "4b", 0.5, 0.5, 0.5]], "relaxed_in": "r²SCAN", "starting_structure": "a calculated one from the Alexandria database"}, "ground_state": {"method": "r²SCAN", "program": "dft", "energy_above_hull_meV_per_atom": 0, "magnetic_order": "none"}, "notes_on_the_results": {"notes": ["The zone's boundary is listed only where a wave doubles the cell. The softest mode there has 52% of its kinetic energy on Zn and 36% on Ir, and moves the atoms mostly across the wavevector. Zn moves furthest."]}, "run_times": {"this_property": ["r²SCAN single point, 5 runs (4 atoms, 1,024 k-points): 9 to 32 s each on 4 vCPUs (AMD EPYC), summing to 2.2 min.", "r²SCAN single point, 27 runs: from 14 s (8 atoms, 512 k-points) to 55 s (16 atoms, 256 k-points) on 16 vCPUs (AMD EPYC), summing to 12 min.", "r²SCAN DFPT permittivity and Born charges with their ground state (4 atoms, 7×7×7 k-mesh, further k-points of its own for the field's response): 17 s on 4 vCPUs (AMD EPYC).", "phonopy, phonon spectrum and thermal properties from given force constants (4 atoms): 2 s on 4 vCPUs (AMD EPYC).", "phonopy, phonon density of states from given force constants (4 atoms): 2 s on 4 vCPUs (AMD EPYC).", "phonopy, phonon dispersion from given force constants (4 atoms): 2 s on 4 vCPUs (AMD EPYC).", "Together these used 3.5 vCPU-hours."]}}